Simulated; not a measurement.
{"formula": "MnO", "space_group": "R-3m", "property": "the electronic and static permittivities, Born charges and optical vibrations at Γ", "method": {"name": "the dielectric response, starting from the crystal as relaxed in PBEsol", "program": "our DFT code", "run_in": "PBEsol", "as_run": ["Our DFT code calculated the response to a field and the vibrations at Γ by perturbation theory in PBEsol, for the relaxed crystal, in its magnetic order."], "by_quantity": ["birefringence: PBEsol, of the electrons alone, at long wavelengths; in size", "refractive index: PBEsol, of the electrons alone, at long wavelengths"], "in_general": "Perturbation theory gives the electronic permittivity and, except in most magnets, the Born charges. Where it can't take the ground state's functional, another stands in. Harmonic vibrations give the ions' part. Against measurements, r²SCAN's electronic permittivity was typically 5% off (HSE06's 2%), at worst 31% high or 66% low, and the top frequency 3%. Across 120 crystals, r²SCAN's static permittivity was typically 4% off below 20, and 21% above. Our DFT code gives the electrons' response and force constants. A repeat uses VASP. Our own scripts take slopes where runs give only forces or Berry phases, impose symmetry and sum rules, find the modes, and apply Gonze and Lee's formulas.", "caveats": ["In our tests r²SCAN's ε∞ was 7% above measurement in GaAs, but 29% in Cu₂O, whose band edge has d states."]}, "notes": ["Our DFT code calculated the response to a field and the vibrations at Γ by perturbation theory in PBEsol, for the relaxed crystal, in its magnetic order."], "caution": "Some of these results are doubtful; see the notes after them.", "structure": {"cell": {"a": 3.144, "c": 7.271}, "sites": [["Mn", "3a", 0, 0, 0], ["O", "3b", 0, 0, 0.5]], "relaxed_in": "PBEsol", "starting_structure": "a measured one from the Crystallography Open Database"}, "values": {"electronic_permittivity": 9.12, "static_permittivity": null, "refractive_index": 3.021, "birefringence": 0.025, "lowest_optical_vibration_at_Γ_in_cm⁻¹": 18, "highest_vibration_at_Γ_without_the_longitudinal_shift_in_cm⁻¹": 281, "highest_vibration_at_Γ_with_the_longitudinal_shift_in_cm⁻¹": 428}, "notes_on_the_results": {"notes": ["Electronic permittivity ε∞, with the ions held: 9.17 in the plane of a and b and 9.02 along c, with a mean of 9.12. Well below the gap and above the vibrations, the mean gives a refractive index of 3.021, and the birefringence is 0.025, with the lower index for a field along c. In PBEsol, whose gaps are usually too narrow, the least direct gap is only 1.14 eV, so the index and the figures that follow from it may be too large. In our tests r²SCAN's ε∞ was 7% above measurement in GaAs, but 29% in Cu₂O, whose band edge has d states.", "Born charges in e, as means over directions: Mn +2.67 (principal values +2.22, +2.90 and +2.90), O −2.67 (principal values −2.90, −2.90 and −2.22).", "The static permittivity is too unsure to count as a result. A polar vibration, at 18 cm⁻¹, is too near zero to tell whether the crystal would distort, since for such a vibration a real frequency under 42 cm⁻¹ can't be told from an imaginary one. As calculated, the static permittivity would be 5091 in the plane of a and b and 20.9 along c, with a mean of 3401. The polar vibrations' mean frequency, weighted by what each adds and taken over inverse squares, is only roughly 18 cm⁻¹.", "Optical vibrations at Γ, without the longitudinal shift, in cm⁻¹: 18* (×2), 281*. Those marked * are infrared-active. The lowest one's kinetic energy is 77% O and 23% Mn, and the highest one's 77% O and 23% Mn. With the field that a long polar wave brings, the highest frequency in any direction is 428 cm⁻¹."], "on_the_method": {"caveats": ["In PBEsol, whose gaps are usually too narrow, the least direct gap is only 1.14 eV, so the index and the figures that follow from it may be too large.", "The static permittivity is too unsure to count as a result. A polar vibration, at 18 cm⁻¹, is too near zero to tell whether the crystal would distort, since for such a vibration a real frequency under 42 cm⁻¹ can't be told from an imaginary one."]}}, "run_times": {"this_calculation": ["Our DFT code, PBEsol DFPT Γ-point phonons, permittivity and Born charges with their ground state (4 atoms, 500 k-points, 600-point k-mesh for the field's response in a reduced basis, spin-polarised): 28 s on 16 vCPUs (Intel Xeon)."]}}